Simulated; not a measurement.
{"formula": "LaAu4Zn2Al", "space_group": "R-3m", "property": "Bader charges", "method": {"name": "r²SCAN, with Bader's analysis of the density", "program": "our DFT code", "known_error": "In our tests on over 100 crystals, our DFT code's and VASP's mean charges of an element differed by 0.01 e in the median, and by about 0.3 e at most, in perchlorates, where our DFT code's match a calculation with all the electrons."}, "notes": ["Sites are numbered by element in the order of the structure's list, and are given only where an element's atoms differ by 0.05 e or more.", "A Bader charge is not an oxidation state: in a salt it's usually smaller, and in an alloy it also counts how the atoms share the space.", "Our own script averages the atoms' charges, and gives any maximum of the density on a bond between two like atoms of a non-metal or metalloid to those atoms.", "Electrons between the atoms, as in an electride, count as an atom's unless the density has a maximum there.", "The values leave out spin–orbit coupling."], "values": {"mean_charges_e": {"La": 1.7, "Au": -1.12, "Zn": 0.44, "Al": 1.88}, "charges_of_unlike_sites_e": {"Au1": -1.04, "Au2": -1.19}, "mean_basin_volumes_Å3": {"La": 21.9, "Au": 24.4, "Zn": 13.7, "Al": 6.7}}, "structure": {"cell": {"a": 4.425, "c": 27.164}, "sites": [["La", "3a", 0, 0, 0], ["Au", "6c", 0, 0, 0.1353], ["Au", "6c", 0, 0, 0.4018], ["Zn", "6c", 0, 0, 0.2422], ["Al", "3b", 0, 0, 0.5]], "relaxed_in": "r²SCAN", "starting_structure": "a calculated one from the Alexandria database"}, "ground_state": {"method": "r²SCAN", "program": "our DFT code", "energy_above_hull_meV_per_atom": 69, "magnetic_order": "none"}, "run_times": {"this_property": ["Our DFT code, r²SCAN single point with Bader charges (8 atoms, 722 k-points): 33 s on 4 vCPUs (AMD EPYC)."]}}